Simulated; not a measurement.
{"formula": "La3Pd2PtIn3", "space_group": "P-62m", "property": "optical response and colour of a metal", "method": {"name": "r²SCAN", "program": "dft", "known_error": "In our tests on 21 metals, its reflectance near 633 nm missed the measured one by 4 percentage points in the median, but by 19 to 28 in copper, TiN and AuAl₂, and in an earlier test by 38 in VN."}, "notes": ["The spectrum is that of independent particles, without local fields or spin–orbit coupling. The free electrons' damping isn't calculated, but taken as 0.1 eV. The transitions between bands are smeared by 0.1 eV, and their lifetimes, which would smooth peaks and dips, are left out.", "A reflectance is a flat surface's at normal incidence, and the colour is that of its mirror reflection in daylight. They and ε are means over polarisations. The film is free-standing and has that mean ε, and the sunlight is AM1.5G. The sphere is far smaller than the wavelength, and a value for a range is a mean over photon energy.", "r²SCAN misplaces the f levels of La, so the transitions from or to them are unreliable.", "The lowest plasmon is taken as the first energy at which ε₁ rises through zero with an ε₂ under 2, or under 5 if that zero is sharp. The strongest peak of energy loss can lie far higher. Over 8 eV ε₁ often grazes zero, so the plasmon can be many eV wide, and another zero could have counted. Its energy hasn't been tested against measurement."], "values": {"unscreened_plasma_energy_of_free_electrons_eV": 3.16, "least_unscreened_plasma_energy_over_polarisations_eV": 2.75, "polarisation_of_plasmon_and_onset": "along c", "lowest_plasmon_eV": 11.77, "interband_onset_eV": null, "reflectance_percent": {"450 nm": 46, "550 nm": 53, "633 nm": 51, "650 nm": 51}, "permittivity_at_633_nm": {"ε1": 0.43, "ε2": 17}, "interband_ε2": {"0.5 eV": 67, "0.75 eV": 32, "1 eV": 24, "1.25 eV": 24, "1.5 eV": 24, "2 eV": 17, "3 eV": 12, "5 eV": 7.7}, "colour_CIELAB": {"L*": 77, "a*": -4, "b*": 6, "C*": 7}, "sunlight_absorbed_by_an_opaque_piece_percent": 45, "daylight_through_a_10_nm_film_percent": 27, "width_of_hyperbolic_range_eV": 0.0, "absorption_of_a_small_sphere_in_water_um2_per_um3": {"400 to 700 nm": 18, "700 to 1350 nm": 6.1}, "mean_interband_ε2_from_800_to_2500_nm": 30}, "structure": {"cell": {"a": 7.762, "c": 4.168}, "sites": [["La", "3f", 0.4106, 0, 0], ["Pd", "2d", "1/3", "2/3", 0.5], ["Pt", "1a", 0, 0, 0], ["In", "3g", 0.7534, 0, 0.5]], "relaxed_in": "r²SCAN", "starting_structure": "a calculated one from the Open Quantum Materials Database"}, "ground_state": {"method": "r²SCAN", "program": "dft", "energy_above_hull_meV_per_atom": 24, "magnetic_order": "none"}, "notes_on_the_results": {"notes": ["The free electrons' plasma energy is 3.16 eV (2.7 across c and 3.9 along c). The plasmon is given for light polarised along c, where the crystal conducts best. That polarisation's ε₁ first rises through zero at 1.29 eV, but with an ε₂ of 17 that is too damped to count as a plasmon. The lowest zero that is sharp, or has little loss, is the plasmon at 11.77 eV.", "Up to 8 eV, the mean ε₂ of the transitions between bands has a local peak of 4.2 at 7.4 eV. For light polarised along c, the ε₂ of the transitions between bands is already over 1 at 0.3 eV, the lowest energy that is looked at, so no onset is given. A clear window, in which it stays under 1 just above the plasmon, is looked for only where the plasmon lies under 5 eV.", "At 633 nm, by axis, ε is 1.5 + 17i across c and −1.8 + 16i along c. Depending on the polarisation, it reflects 50% across c and 52% along c, a contrast of 2 points.", "The absorption of a small sphere of it in water has no strong, clear peak between 0.5 and 5 eV, but rises to 68 μm² per μm³ by 5 eV. The sphere's plasmon needs ε₁ near −3.5 and a small ε₂.", "From 2.18 eV to 2.97 eV, ε₁ is negative for one polarisation and positive for another, and that is the widest of several such stretches. But to count as hyperbolic it has to be larger in size than ε₂ in both, and no such range is 0.05 eV wide. Within that stretch it comes nearest at 2.68 eV, where ε is −2.8 + 12i across c and 3.7 + 12i along c."]}, "run_times": {"this_property": ["r²SCAN single point with independent-particle optics (9 atoms, 396 k-points, 178 bands, k·p interpolation between the k-points): 2.1 min on 4 vCPUs (AMD EPYC)."]}}